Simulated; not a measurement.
{"formula": "Ag2InAsTe4", "space_group": "I-4", "property": "band gap", "method": {"name": "HSE06, without phonons or spin–orbit coupling, but for the values that name the coupling", "program": "dft", "known_error": "In our tests on 80 compounds of Cu or Ag, HSE06 missed the measured gap by 0.35 eV on average, and was usually too narrow."}, "notes": ["HSE06's band edges were sought on its k-mesh, at points where the ground state's bands lie at or near their edges, and where its own levels pointed to a narrower gap. So a place that symmetry doesn't fix is usually taken from those bands, and is only rough.", "The change that spin–orbit coupling makes to the gap is from HSE06 made self-consistent with it.", "Coordinates of k are in the reciprocal axes of the conventional cell."], "structure": {"cell": {"a": 6.487, "c": 12.683}, "sites": [["Ag", "2a", 0, 0, 0], ["Ag", "2c", 0, 0.5, 0.25], ["In", "2b", 0, 0, 0.5], ["As", "2d", 0, 0.5, 0.75], ["Te", "8g", 0.2457, 0.2498, 0.1255]], "relaxed_in": "r²SCAN+rVV10", "starting_structure": "a calculated one from the Alexandria database"}, "values": {"band_gap_eV": 1.02, "gap_type": "indirect", "valence_top_at": "near k = (0.31, 0.05, 0)", "conduction_bottom_at": "zone-boundary point k = (0.5, 0.5, 0)", "least_direct_gap_eV": 1.33, "least_direct_gap_at": "near k = (0, 0, 0.33)", "band_gap_with_spin_orbit_eV": 0.92, "least_direct_gap_with_spin_orbit_eV": 1.25}, "ground_state": {"method": "r²SCAN+rVV10", "program": "dft", "energy_above_hull_meV_per_atom": 110, "band_gap_eV": 0.71, "band_gap_with_spin_orbit_eV": 0.63, "magnetic_order": "none"}, "run_times": {"this_property": ["HSE06 single point with band energies, 2 runs (8 atoms): 13 s (16 k-points, bands at 2 k-points) and 38 s (75 k-points, bands at 9 k-points) on 16 vCPUs (AMD EPYC).", "HSE06 single point (8 atoms, 75 k-points): 21 s on 16 vCPUs (AMD EPYC).", "HSE06+SOC single point with band energies (8 atoms, 16 k-points, bands at 2 k-points): 1.8 min on 16 vCPUs (AMD EPYC).", "Together these used 47 vCPU-minutes."]}}